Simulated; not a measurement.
{"formula": "Pb3Cd2O8", "space_group": "C2/m", "property": "refractive index and optical absorption", "method": {"name": "r²SCAN by independent particles, moved to HSE06's gap, without excitons, local fields, phonons or spin–orbit coupling", "program": "dft", "known_error": "In our tests on 54 crystals with direct gaps over 1.2 eV, it missed the refractive index measured below the gap by 3% on average, while Abbe numbers were about a quarter too high, and absorption near the edge was often only half the measured."}, "notes": ["The onsets share the error of HSE06's gap. In our tests on 31 oxides and halides of Zn, Cd, Ga, In, Ge, Sn or Sb, HSE06's gap was nearly always narrower than the measured one, by 0.55 eV on average.", "The remaining notes are on the crystal's structure and ground state.", "The gap of an oxide of Zn, Cd, In or tetravalent Sn in r²SCAN is often half the real one."], "caution": "Some of these results are doubtful; see the notes after them.", "values": {"refractive_index_at_long_wavelengths": 2.2, "electronic_permittivity": 4.84, "refractive_index_at_589_nm": 2.45, "refractive_index_at_589_nm_by_polarisation": {"along b": 2.41, "at 28° from a": 2.45, "at 41° from c": 2.49}, "birefringence_at_long_wavelengths": 0.042, "birefringence_at_589_nm": 0.087, "abbe_number": null, "onset_of_direct_absorption_at_1_per_μm_eV": 1.97, "onset_above_band_gap_eV": 0.52, "onset_of_direct_absorption_at_10_per_μm_eV": 2.8, "direct_absorption_at_589_nm_per_μm": 2.6, "efficiency_of_an_ideal_solar_cell_0.5_μm_thick_by_direct_absorption_percent": 17.4}, "structure": {"cell": {"a": 10.837, "b": 6.551, "c": 5.681, "beta": 103.67}, "sites": [["Pb", "2a", 0, 0, 0], ["Pb", "4h", 0, 0.2567, 0.5], ["Cd", "4i", 0.294, 0, 0.9028], ["O", "4i", 0.1039, 0, 0.3781], ["O", "4i", 0.3945, 0, 0.6101], ["O", "8j", 0.1202, 0.2234, 0.8719]], "relaxed_in": "r²SCAN", "starting_structure": "a calculated one from the Alexandria database"}, "ground_state": {"method": "r²SCAN", "program": "dft", "energy_above_hull_meV_per_atom": 48, "magnetic_order": "none"}, "notes_on_the_results": {"notes": ["Every transition is moved up by 0.91 eV, which makes the least direct gap 1.46 eV, as in HSE06. That is also its band gap.", "The transition across r²SCAN's least direct gap, at Γ, is forbidden or nearly so: its Kane energy 2|p|²/m is under 0.01 eV. The first transition at that point whose mean Kane energy is 1 eV or more lies 0.49 eV higher.", "Direct absorption that is under 1 per μm, but can still matter in a thick piece, begins at the least direct gap of 1.46 eV.", "Some polarisation reaches 1 per μm at 1.94 eV, and at 2.20 eV all of them do, a spread of 0.26 eV. The first polarisation lies at 39° from a and the last along b, 90° apart.", "Up to 8 eV, the mean ε₂, smoothed by 0.1 eV, has peaks of 3.0 at 4.9 eV and 5.0 at 7.2 eV.", "Light of 589 nm lies above the direct gap, so the index there is the real part of a complex one, which we haven't tested and which can change fast with the wavelength. The mean index rises by 0.0913 from 656 to 486 nm, for an Abbe number of 15.9, which doesn't count, since the crystal absorbs at or near those wavelengths.", "Sunlight (AM1.5G) offers 30.6 mA/cm² above the band gap of 1.46 eV, of which a film 500 nm thick on a mirror, with no reflection at its front, absorbs 16.5. With only the radiative loss of a perfect absorber with that gap, a film's efficiency would be 17.4%. That is as uncertain as the absorption near the edge.", "The shift exceeds the gap that it corrects, so the strength of the absorption near the edge is uncertain. If p, d or f levels of Pb form a band edge, spin–orbit coupling mixes them, which can brighten a weak or forbidden transition, though not one that parity forbids, and can shrink the spread between polarisations."]}, "run_times": {"this_property": ["HSE06 single point with band energies (13 atoms, 72 k-points, bands at 3 k-points): 23 s on 16 vCPUs (Intel Xeon).", "r²SCAN single point with independent-particle optics (13 atoms, 180 k-points, 45-point k-mesh for the optics, 107 bands, k·p interpolation between the k-points): 68 s on 4 vCPUs (Intel Xeon).", "r²SCAN single point with independent-particle optics (13 atoms, 180 k-points, 1 k-point for the optics, 18 empty bands): 34 s on 4 vCPUs (Intel Xeon).", "Together these used 13 vCPU-minutes."]}}